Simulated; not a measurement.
{"formula": "LuNiSi3", "space_group": "Cmmm", "property": "relaxed structure and ground state", "method": {"name": "r²SCAN+D4", "program": "dft", "in_general": "The crystal is relaxed with density functional theory in a plane-wave PAW code, using r²SCAN+D4, with spin. That is r²SCAN, a meta-GGA functional, with the D4 correction for dispersion forces. DFT starts from a learned potential's guess (PET-MAD or PET-OMat) where that lies near the starting structure, and from the starting structure too where the guess goes far. A few collinear magnetic orders are tried wherever a moment survives, and the relaxation keeps the starting symmetry unless such an order lowers it. All this is at 0 K, for perfectly ordered crystals, without zero-point energy, spin–orbit coupling or a Hubbard U. D4 adds an attraction between pairs of atoms, whose strength goes by their elements, their numbers of neighbours and their estimated charges, and a term for triples. For many elements the pairs' strength can change abruptly with the number of neighbours, which put steps of up to 40 meV per atom in the energies of their measured crystals as we scaled the cells. Such steps turned up with Be, Na, Mg, K, Ca, Cr, Mn, Fe, Co, Ni, Rb, Sr, Tc, Ru, Pd, In, Sn, Cs, Ba, Eu, Re, Os, Tl and Pb, though seldom with some of them. Smaller ones, of up to about 7 meV per atom, also turned up with some of the other elements, most often Mo and W."}, "notes": ["The dispersion term of r²SCAN+D4 can change abruptly with an atom's number of neighbours. As we scaled measured crystals' cells, this put steps of up to 12 meV per atom in the energies of some with Ni. We didn't check this crystal or its elements' references for such a step. One could make its cell and energy wrong."], "structure": {"cell": {"a": 3.865, "b": 20.701, "c": 3.867}, "sites": [["Lu", "4i", 0, 0.1692, 0], ["Ni", "4j", 0, 0.3887, 0.5], ["Si", "4i", 0, 0.4434, 0], ["Si", "4j", 0, 0.0567, 0.5], ["Si", "4j", 0, 0.282, 0.5]], "relaxed_in": "r²SCAN+D4", "starting_structure": "a calculated one, made by putting other elements into a structure from the Materials Project or the Crystallography Open Database and relaxing it with the learned potential PET-OMat", "before_relaxation": {"space_group": "Cmmm", "cell": {"a": 3.9, "b": 20.85, "c": 3.896}, "sites": [["Lu", "4i", 0, 0.1686, 0], ["Ni", "4j", 0, 0.3879, 0.5], ["Si", "4i", 0, 0.4437, 0], ["Si", "4j", 0, 0.0565, 0.5], ["Si", "4j", 0, 0.2814, 0.5]]}}, "values": {"volume_Å3_per_atom": 15.47, "density_g_per_cm3": 6.82, "formation_energy_eV_per_atom": -0.694, "band_gap_eV": 0.0, "magnetic_order": "none"}, "notes_on_the_results": {"notes": ["Relaxed LuNiSi₃: space group Cmmm, 10 atoms in the primitive cell, 15.47 Å³ per atom, 6.82 g/cm³", "Neighbours: Lu has 10 Si (4 at 2.91 and 6 at 3.03 Å) and 4 Ni at 2.98 Å. Ni has 5 Si (1 at 2.21 and 4 at 2.24 Å) and 4 Lu at 2.98 Å. Si1 has 2 Ni at 2.24 Å, 1 Si at 2.34 Å and 2 Lu at 3.03 Å [4 more Si at 2.73 Å]. Si2 has 2 Ni at 2.24 Å, 1 Si at 2.35 Å and 2 Lu at 3.03 Å [4 more Si at 2.73 Å]. Si3 has 1 Ni at 2.21 Å, 2 Si at 2.34 Å and 6 Lu (4 at 2.91 and 2 at 3.03 Å). The shortest Lu–Lu distance is 3.86 Å and Ni–Ni 3.87 Å.", "Formation energy: −0.694 eV per atom, from hcp Lu (space group P6_3/mmc, ferromagnetic in r²SCAN+D4, unlike the real metal; the moments lower it by about 25 meV per atom), ferromagnetic fcc Ni (space group Fm-3m) and Si (space group Fd-3m).", "Magnetism: no moments. No lower state came from starting with parallel spins.", "Band gap (r²SCAN+D4): none, so it is a metal. The density of states at the Fermi level, averaged over about 0.1 eV, is 0.23 per eV per atom."]}, "run_times": {"this_calculation": ["The learned potential PET-OMat, first guess at the structure, which DFT may not use (10 atoms): 8 s on 4 vCPUs (AMD EPYC).", "r²SCAN+D4 single point, 5 runs (10 atoms): from 12 s (60 k-points, spin-polarised) to 36 s (640 k-points) on 4 vCPUs (Intel Xeon), summing to 1.9 min.", "r²SCAN+D4 relaxation, 2 runs (10 atoms): 8 s (640 k-points, 4 steps) and 9 s (240 k-points, 5 steps) on 16 vCPUs.", "r²SCAN+D4 single point with band energies (10 atoms, 280 k-points, bands at 270 k-points): 12 s on 16 vCPUs (AMD EPYC).", "Together these used 16 vCPU-minutes."]}}